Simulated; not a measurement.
{"formula": "Tl4Sb2S5", "space_group": "Cm", "property": "refractive index and optical absorption", "method": {"name": "r²SCAN+rVV10 by independent particles, moved to HSE06's gap, without excitons, local fields, phonons or spin–orbit coupling", "program": "dft", "known_error": "In our tests on 54 crystals with direct gaps over 1.2 eV, it missed the refractive index measured below the gap by 3% on average, while Abbe numbers were about a quarter too high, and absorption near the edge was often only half the measured."}, "notes": ["Local fields, which are strong in a molecule or a molecular ion, would lower the index most along its bonds, and can halve the birefringence. If p, d or f levels of Tl and Sb form a band edge, spin–orbit coupling mixes them, which can brighten a weak or forbidden transition, though not one that parity forbids, and can shrink the spread between polarisations.", "The onsets share the error of HSE06's gap. In our tests on 150 semiconductors to which it gave 1 to 4 eV, HSE06 missed the measured gap by 0.3 eV on average, and was up to about 1 eV too narrow in ionic ones.", "Coordinates of k are in the reciprocal axes of the conventional cell.", "The remaining notes are on the crystal's structure and ground state.", "Without spin–orbit coupling, a narrow gap in r²SCAN+rVV10 of a compound of Sb, Te, Hg or Tl can be too wide as well as too narrow."], "caution": "Some of these results are doubtful; see the notes after them.", "values": {"refractive_index_at_long_wavelengths": 2.96, "electronic_permittivity": 8.73, "refractive_index_at_589_nm": 3.46, "refractive_index_at_589_nm_by_polarisation": {"perpendicular to the bc plane": 3.34, "along b": 3.47, "along c": 3.57}, "birefringence_at_long_wavelengths": 0.128, "birefringence_at_589_nm": 0.23, "abbe_number": null, "onset_of_direct_absorption_at_1_per_μm_eV": 1.83, "onset_above_band_gap_eV": 0.44, "onset_of_direct_absorption_at_10_per_μm_eV": 2.5, "direct_absorption_at_589_nm_per_μm": 6.2, "efficiency_of_an_ideal_solar_cell_0.5_μm_thick_by_direct_absorption_percent": 18.8}, "structure": {"cell": {"a": 9.893, "b": 7.46, "c": 8.921, "beta": 109.28}, "sites": [["Tl", "2a", 0, 0, 0], ["Tl", "2a", 0.0071, 0, 0.5658], ["Tl", "2a", 0.2616, 0, 0.387], ["Tl", "2a", 0.5873, 0, 0.6754], ["Sb", "2a", 0.3466, 0, 0.9195], ["Sb", "2a", 0.6254, 0, 0.3034], ["S", "2a", 0.6152, 0, 0.0216], ["S", "4b", 0.3256, 0.2436, 0.732], ["S", "4b", 0.4602, 0.2464, 0.2764]], "relaxed_in": "r²SCAN+rVV10", "starting_structure": "a calculated one from the Alexandria database"}, "ground_state": {"method": "r²SCAN+rVV10", "program": "dft", "energy_above_hull_meV_per_atom": 43, "magnetic_order": "none"}, "notes_on_the_results": {"notes": ["Every transition is moved up by 0.31 eV, which makes the least direct gap 1.78 eV, as in HSE06. The band gap in HSE06 is 1.38 eV, and without phonons nothing is absorbed between the two.", "The transition across r²SCAN+rVV10's least direct gap, at a point near k = (0.67, 0, 0.03), is weak: its Kane energy 2|p|²/m is 0.46 eV, as a mean over polarisations. The first transition at that point whose mean Kane energy is 1 eV or more lies 1.64 eV higher.", "Some polarisation reaches 1 per μm at 1.80 eV, and at 1.92 eV all of them do, a spread of 0.12 eV. The first polarisation lies at 53° from a and the last along b, 90° apart.", "Up to 9 eV, the mean ε₂, smoothed by 0.1 eV, has a peak of 12 at 4.3 eV.", "Light of 589 nm lies above the direct gap, so the index there is the real part of a complex one, which we haven't tested and which can change fast with the wavelength. The mean index rises by 0.1354 from 656 to 486 nm, for an Abbe number of 18.2, which doesn't count, since the crystal absorbs at or near those wavelengths.", "Sunlight (AM1.5G) offers 33.6 mA/cm² above the band gap of 1.38 eV, of which a film 500 nm thick on a mirror, with no reflection at its front, absorbs 19.1 by direct transitions. With only the radiative loss of a perfect absorber with that gap, a film's efficiency would be 18.8%. With so indirect a gap a real film also absorbs with a phonon's help, as silicon does, and could be far more efficient.", "Spin–orbit coupling, which is left out, narrows the least direct gap by 0.20 eV, and may move the onsets by as much. The absorption at 589 nm could then be much stronger."]}, "run_times": {"this_property": ["HSE06 single point with band energies (11 atoms, 48 k-points, bands at 5 k-points): 22 s on 16 vCPUs (AMD EPYC 9R45).", "r²SCAN+rVV10 single point with independent-particle optics (11 atoms, 60 k-points, 112 bands, k·p interpolation between the k-points): 83 s on 4 vCPUs (Intel Xeon).", "r²SCAN+rVV10 single point with independent-particle optics (11 atoms, 60 k-points, 1 k-point for the optics, 18 empty bands): 67 s on 4 vCPUs (Intel Xeon).", "Together these used 16 vCPU-minutes."]}}